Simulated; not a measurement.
{"formula": "Mg(IO3)2", "space_group": "P2_1", "property": "band gap", "method": {"name": "HSE06, without phonons or spin–orbit coupling, but for the values that name the coupling", "program": "dft"}, "notes": ["The change that spin–orbit coupling makes to the gap is from HSE06 made self-consistent with it.", "Coordinates of k are in the reciprocal axes of the conventional cell."], "caution": "The crystal's structure or ground state is in some doubt; see the notes after the results.", "values": {"band_gap_eV": 4.99, "gap_type": "indirect", "valence_top_at": "zone-boundary point k = (0, 0, 0.5)", "conduction_bottom_at": "zone-boundary point k = (0.5, 0, 0)", "least_direct_gap_eV": 5.07, "least_direct_gap_at": "zone-boundary point k = (0.5, 0, 0)", "band_gap_with_spin_orbit_eV": 4.95, "least_direct_gap_with_spin_orbit_eV": 5.03}, "structure": {"cell": {"a": 5.506, "b": 5.161, "c": 9.457, "beta": 90.33}, "sites": [["Mg", "2a", 0.2325, 0, 0.2455], ["I", "2a", 0.2622, 0.5734, 0.5669], ["I", "2a", 0.2697, 0.0924, 0.8994], ["O", "2a", 0.0127, 0.2331, 0.3731], ["O", "2a", 0.089, 0.2875, 0.7786], ["O", "2a", 0.1567, 0.2143, 0.0662], ["O", "2a", 0.3322, 0.7843, 0.4195], ["O", "2a", 0.4494, 0.7764, 0.1073], ["O", "2a", 0.4712, 0.7216, 0.6925]], "relaxed_in": "r²SCAN", "starting_structure": "a calculated one from the Materials Project"}, "ground_state": {"method": "r²SCAN", "program": "dft", "energy_above_hull_meV_per_atom": 0, "band_gap_eV": 4.04, "band_gap_with_spin_orbit_eV": 3.99, "magnetic_order": "none"}, "notes_on_the_results": {"notes": ["The remaining notes are on the crystal's structure and ground state.", "Only estimates put some other structures of this formula higher, so one may still be lower. They rest on stored DFT results in the DFT code's r²SCAN+rVV10, shifted by a fit to the scale of the DFT code's r²SCAN. Only the shift depends on structures that a learned potential relaxed."], "on_the_method": {"known_error": "In our tests on crystals other than halides to which it gave 4 to 6 eV, HSE06 missed 14 measured band gaps by 0.4 eV on average, nearly always too narrow, and 28 edges of absorption by as much, either way."}}, "run_times": {"this_property": ["HSE06 single point with band energies, 2 runs (18 atoms, 18 k-points): 32 s (bands at 3 k-points) and 40 s (bands at 12 k-points) on 16 vCPUs (AMD EPYC).", "HSE06+SOC single point with band energies (18 atoms, 18 k-points, bands at 3 k-points): 2.2 min on 32 vCPUs (AMD EPYC).", "Together these used 90 vCPU-minutes."]}}